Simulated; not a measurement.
{"material": "amorphous Zr₆₆Sc₂₂Al₆Nb₆ oxide", "nominal_atomic_percent": {"Al": 2.08, "Nb": 2.08, "O": 65.4, "Sc": 7.61, "Zr": 22.84}, "how_its_cells_were_made": "The learned potential PET-MAD-S 1.6 cooled 6 melts of about 101 atoms (starting temperature 3400 to 3700 K) at 77 to 230 K/ps, with its pressure corrected to DFT's, to 45% of their starting temperature, and then to 300 K in a few ps. VASP, in r²SCAN+rVV10 without spin, then relaxed each glass's atoms and volume at 0 K. Springs kept the hot anions from pairing. So fast a quench leaves more disorder than a real glass has, and the composition may really crystallise or unmix.", "cell": "Number 2 of 6. One cell's values scatter about the glass's.", "atoms_in_the_cell": {"Al": 2, "Nb": 2, "O": 66, "Sc": 8, "Zr": 23}, "structure": {"method": "A learned potential's quench, last relaxed in r²SCAN+rVV10 by our DFT code.", "cubic_cell_side_angstrom": 10.786, "positions_angstrom": {"Al": [[9.55, 3.54, 1.83], [4.99, 3.69, 3.61]], "Nb": [[7.77, 10.16, 7.26], [7.27, 2.61, 8.72]], "O": [[3.37, 7.75, 3.92], [8.89, 2.87, 7.92], [0.77, 8.03, 4.94], [7.34, 10.7, 3.18], [0.78, 1.57, 9.72], [4.38, 10.03, 6.13], [5.43, 2.47, 10.0], [2.34, 1.55, 2.79], [8.8, 9.09, 1.83], [0.57, 7.57, 2.48], [1.92, 5.68, 9.99], [5.15, 1.75, 4.21], [3.12, 1.83, 6.36], [9.22, 2.09, 4.8], [3.39, 3.81, 4.32], [7.28, 4.19, 9.92], [8.47, 9.53, 8.93], [5.35, 6.76, 8.7], [8.19, 2.21, 2.12], [2.73, 3.28, 8.92], [6.44, 8.81, 7.6], [6.98, 0.59, 5.85], [2.92, 7.24, 1.17], [0.87, 2.95, 4.86], [0.53, 9.02, 9.83], [10.48, 7.83, 7.32], [4.75, 7.04, 6.17], [9.88, 5.19, 5.72], [4.64, 9.12, 9.48], [5.15, 5.62, 3.36], [2.07, 5.54, 3.13], [7.88, 6.24, 8.18], [1.52, 10.49, 4.8], [6.55, 0.73, 8.29], [10.76, 2.19, 2.23], [1.72, 5.58, 5.67], [1.14, 10.43, 7.62], [5.43, 7.54, 0.55], [6.74, 3.71, 3.98], [6.63, 7.76, 3.28], [9.0, 6.92, 4.06], [5.94, 1.06, 1.3], [8.01, 7.16, 10.73], [2.72, 7.6, 8.41], [1.84, 3.7, 0.86], [4.1, 4.7, 6.57], [4.56, 5.04, 10.65], [9.86, 10.25, 4.3], [10.44, 5.38, 8.66], [0.79, 3.05, 7.47], [10.61, 4.76, 2.65], [4.03, 9.73, 2.51], [9.99, 3.94, 0.1], [10.57, 6.81, 0.08], [7.83, 1.73, 10.43], [7.13, 5.85, 5.65], [3.41, 1.08, 0.42], [9.52, 0.15, 7.12], [8.48, 8.77, 5.94], [6.17, 3.35, 7.36], [4.79, 3.2, 1.9], [6.71, 9.93, 10.77], [7.97, 4.71, 1.78], [1.13, 10.09, 1.88], [4.02, 0.69, 8.41], [9.94, 0.08, 0.35]], "Sc": [[2.16, 1.28, 8.12], [1.7, 3.49, 3.02], [1.15, 1.08, 0.95], [3.55, 5.97, 4.81], [0.24, 1.14, 3.97], [10.0, 3.26, 6.21], [10.55, 8.82, 0.94], [10.35, 10.64, 9.12]], "Zr": [[6.74, 8.21, 9.69], [0.74, 3.77, 9.47], [5.09, 0.31, 10.12], [4.95, 1.03, 6.56], [8.01, 0.17, 1.14], [7.39, 1.71, 4.14], [5.82, 5.5, 7.17], [8.85, 6.74, 6.52], [3.68, 3.33, 10.68], [6.7, 3.1, 0.89], [1.89, 9.02, 3.44], [4.78, 7.78, 2.41], [2.4, 3.7, 6.24], [7.28, 5.75, 3.55], [0.78, 7.24, 8.93], [0.09, 9.59, 6.08], [8.34, 8.96, 3.75], [8.84, 5.57, 10.06], [4.24, 0.93, 2.5], [0.32, 6.15, 4.22], [3.85, 6.84, 10.15], [4.35, 8.52, 7.43], [1.3, 5.95, 1.24]]}}, "density": {"method": "The volume that VASP's r²SCAN+rVV10 gave after the learned potential's quench.", "known_error": "It was 4% from the measured density (root mean square) in 45 oxide glasses and dense films.", "g_per_cm3": 4.97}, "thermal_conductivity": {"method": "Calculated by the harmonic theory of Allen and Feldman, in r²SCAN+rVV10 without spin, by our plane-wave PAW DFT code. That relaxed the cell's atoms again at its volume, to 0.003 eV/Å, and found its force constants by perturbation theory, at 500 eV and Γ. They were interpolated to 4×4×4 wavevectors, with the long-ranged forces of the Born charges. A mode's diffusivity sums its couplings to the others by the heat flux, and we gave that sum's delta function a Gaussian's standard deviation of 1.2 meV, which is four spacings of the lower half of the modes. The modes have Bose–Einstein statistics, and the structure is frozen at every temperature. Anharmonicity, the long free paths of sound waves, any electrons' heat and a film's interfaces are left out.", "known_error": "It usually reads low, and it failed its check on films. For about 55 bulk oxide glasses at room temperature, it gave a median 0.8 of the measured value, and 0.65 to 1.1 for eight in ten. About a quarter of those were measured as diffusivities, which we multiplied by our own heat capacities. For 19 oxide and nitride films the median was 0.8 too, but that range was 0.5 to 1.6, and it predicted the changes between one laboratory's films no better than assuming none. In–Zn and In–Ga–Zn oxides read 0.45 to 0.75, and no oxide of Hf or Zr could be checked. Other temperatures are nearly unchecked, and the cold values can be much lower still, as Si₃N₄'s was at 100 K.", "at_300_k_w_per_m_k": 1.04, "along_x_y_and_z_at_300_k_w_per_m_k": [1.01, 1.1, 1.01], "by_temperature_w_per_m_k": {"100 K": 0.467, "150 K": 0.689, "200 K": 0.849, "250 K": 0.962, "300 K": 1.04, "400 K": 1.14, "500 K": 1.19, "600 K": 1.22}}, "dielectric_response": {"method": "Perturbation theory in r²SCAN+rVV10 by our DFT code, on a shifted 2×2×2 mesh, with the ions' part from the harmonic modes at Γ. One soft mode can dominate that part in a cell.", "known_error": "These weren't themselves checked against measurements. In 356 oxide cells both constants were a median 2% above those of a method in VASP, whose static constant erred by about 25% against measured oxides. That one was 1.6 to 1.8 times too high for five of nine films with much La or Zr, and only 0.4 to 0.6 of the four highest measured constants, those of Nb₂O₅, SrTa₂O₆, LaLuO₃ and a bismuth borate.", "electronic_dielectric_constant": 4.52, "static_dielectric_constant": 20.9, "mean_born_charges_e": {"Al": 3.13, "Nb": 5.94, "O": -2.52, "Sc": 3.83, "Zr": 5.11}}, "notes_on_the_results": {"remarks": ["1 of the 6 melts showed Bragg peaks at first, and ended amorphous only when cooled again, faster."]}, "run_times": ["r²SCAN+rVV10 relaxation, perturbation theory with a field and Allen–Feldman sums in our DFT code (101 atoms): 550 s on 16 vCPUs (AMD EPYC)."]}